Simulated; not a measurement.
{"formula": "Dy2AuAl6Si4", "space_group": "R-3m", "property": "surface energy and work function", "of": {"face": "(0 0 0 1)", "termination": "Al, with Si at 0.65 Å beneath it as cut"}, "method": {"name": "r²SCAN on a slab", "program": "our DFT code", "known_error": "In our r²SCAN tests, work functions were 0.2 eV too low on average and up to 0.7 (37 faces of 16 crystals), and five elements' mean surface energies within 21% of measurement; compounds' are untested."}, "notes": ["The surface stress is rough: in our test on one face of a metal, it went from 0.8 to 1.9 N/m with the mesh and the thickness.", "The cut breaks 13.2 Al–Si (2.52 Å) bonds per nm², besides 19.8 Al–Al (3.05 Å) contacts, for the two new faces together.", "The slab is bare and stoichiometric. A learned potential (PET-OMat) chose its cut and starting positions, from which r²SCAN relaxed it. A reconstruction may have been missed, and no other thickness was tried.", "The values leave out spin–orbit coupling.", "The remaining notes are on the crystal's structure and ground state.", "Dy is calculated as trivalent, with its 4f electrons held in the core, so their moment and levels are left out. Its PAW file is pslibrary's, regenerated with an added f projector that was set by agreement with VASP.", "The ground state's values with spin–orbit coupling are our DFT code's without it, plus the changes that VASP finds in r²SCAN, since our DFT code can't add it with our PAW files that hold 4f electrons in the core."], "structure": {"cell": {"a": 4.179, "c": 50.357}, "sites": [["Dy", "6c", 0, 0, 0.4343], ["Au", "3a", 0, 0, 0], ["Al", "6c", 0, 0, 0.0516], ["Al", "6c", 0, 0, 0.1852], ["Al", "6c", 0, 0, 0.317], ["Si", "6c", 0, 0, 0.1352], ["Si", "6c", 0, 0, 0.2661]], "relaxed_in": "r²SCAN", "starting_structure": "a measured one from the Crystallography Open Database", "slab": {"atoms": 13, "thickness_A": 16.8, "surface_cell": {"a": 4.18, "b": 4.18, "gamma": 120.0}}}, "values": {"surface_energy_J_per_m2": 0.96, "work_function_eV": 4.14, "tensile_surface_stress_averaged_over_directions_N_per_m": 1.6, "outer_atoms_move_out_from_slab_middle_A": {"Al": -0.12}}, "ground_state": {"method": "r²SCAN", "program": "our DFT code", "energy_above_hull_meV_per_atom": 0, "magnetic_order_without_4f_moments": "none"}, "run_times": {"this_property": ["The learned potential PET-OMat, first guess at the structure, which DFT may not use (13 atoms): 8 s on 4 vCPUs (Intel Xeon).", "The learned potential PET-OMat, screening and relaxations of candidate slabs, 5 runs: from 24 s (at most 112 atoms, 1 face) to 5.5 min (at most 112 atoms, 13 faces) on 16 vCPUs, summing to 11 min.", "Our DFT code, r²SCAN relaxation in a fixed cell, 3 runs (cell with vacuum): from 10 s (13 atoms, 81 k-points, 5 steps) to 64 s (39 atoms, 27 k-points, 8 steps) on 16 vCPUs (AMD EPYC), summing to 2.0 min.", "Our DFT code, r²SCAN single point (13 atoms, 169 k-points, cell with vacuum): 19 s on 4 vCPUs (AMD EPYC).", "Our DFT code, r²SCAN single point, 5 runs: from 14 s (13 atoms, 676 k-points) to 52 s (39 atoms, 52 k-points, cell with vacuum) on 16 vCPUs (AMD EPYC), summing to 2.8 min.", "Together these used 4.2 vCPU-hours.", "These runs were for 3 cuts of its faces together."]}}